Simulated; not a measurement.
{"formula": "SrHfCu10", "space_group": "Pmmm", "property": "orbital make-up of the electronic states", "method": {"name": "r²SCAN, with Löwdin's projections of the states", "program": "our DFT code", "known_error": "In our tests on 61 crystals, our DFT code and VASP agreed within 0.05 eV on a centre and 1 point on a share nine times in ten, but another choice of orbitals often changes a share by 10 to 60% of itself, and typically moves a centre by 0.1 eV, or by 0.3 for an early metal's d and 0.7 for a metal's p."}, "notes": ["Our DFT code projects the states on free atoms' orbitals, made orthogonal by Löwdin's method, and our own script averages over energy, so counts and shares are approximate.", "A shell's centre is the mean energy of the middle 80% of its filled states, over all its element's atoms, and its marks are the means around their 10% and 90% points. Its count includes its share of the bonds, so a formally empty shell has one too.", "Energies are from the Fermi level, and states are counted down to −12 eV, or −17 for Hf 5d. A shell may have gaps between its marks, so its centre is a mean and needn't be a level. Weight in a distant band can pull a mark far out, and the centre too.", "Densities of states are of both spins, and are converged to about 5%, except beside narrow peaks and in dips. Those at the Fermi level are averaged over about 0.1 eV, so beside a steep edge they take in its tail.", "The empty d shell of Sr is projected on for the shares, and not for the counts.", "The d shell of Sr is wide enough to take in part of the neighbours' states, so its weight at the Fermi level can be too high.", "These states are calculated without spin–orbit coupling, which would split Hf 5d."], "caution": "Some of these results are doubtful; see the notes after them.", "structure": {"cell": {"a": 4.009, "b": 5.008, "c": 8.686}, "sites": [["Sr", "1a", 0, 0, 0], ["Hf", "1g", 0, 0.5, 0.5], ["Cu", "1d", 0.5, 0, 0.5], ["Cu", "1f", 0.5, 0.5, 0], ["Cu", "2q", 0, 0, 0.3453], ["Cu", "2r", 0, 0.5, 0.1835], ["Cu", "4v", 0.5, 0.2606, 0.2677]], "relaxed_in": "r²SCAN", "starting_structure": "a calculated one from the Alexandria database"}, "values": {"filled_shells": {"Hf 5d": {"electrons_per_atom": 3.1, "centre_eV": -2.68, "lower_mark_eV": -5.6, "upper_mark_eV": -0.2}, "Cu 3d": {"electrons_per_atom": 9.8, "centre_eV": -3.2, "lower_mark_eV": -4.5, "upper_mark_eV": -2.1}}, "states_at_the_fermi_level_per_eV_per_atom": 0.46, "mean_states_per_eV_per_atom_in_ranges_from_the_fermi_level": {"−1.5 to 0 eV": 0.38, "−0.3 to 0 eV": 0.5, "0 to 0.3 eV": 0.48, "0 to 1.5 eV": 0.47}, "shares_at_the_fermi_level_percent": {"Hf 5d": 27, "Cu 3d": 25, "Sr 4d": 8, "the rest": 40}, "states_at_the_fermi_level_per_eV_per_atom_of_its_element": {"Sr 4d": 0.46, "Hf 5d": 1.5, "Cu 3d": 0.14}}, "ground_state": {"method": "r²SCAN", "program": "our DFT code", "energy_above_hull_meV_per_atom": 59, "magnetic_order": "none"}, "repeats": [{"of": "the analysis of the shells", "report": ["Our own script projected VASP's r²SCAN states of our DFT code's structure on free atoms' orbitals, made orthogonal by Löwdin's method, so counts and shares are approximate.", "Filled states per atom, of the shells that this analysis covers, with their centre, and in brackets their mean energies around the 10% and the 90% mark: Hf 5d, 3.1 electrons at −2.67 eV (−5.56 to −0.21); Cu 3d, 9.8 electrons at −3.20 eV (−4.49 to −2.07).", "Energies are from the Fermi level, and states are counted down to −12 eV, or −17 for Hf 5d. A shell may have gaps between its marks, and a little weight in a distant band can pull either one far out."]}, {"of": "the analysis of the Fermi level", "report": ["Our own script projected VASP's r²SCAN states of our DFT code's structure on free atoms' orbitals, made orthogonal by Löwdin's method, so counts and shares are approximate.", "States at the Fermi level, per eV and per atom of each element: Sr 4d 0.480, Hf 5d 1.572 and Cu 3d 0.138. So the states there are 8% Sr 4d, 28% Hf 5d, 24% Cu 3d and 39% in other orbitals. The d shell of Sr is wide enough to take in part of its neighbours' states, so its share can be too high.", "All the states, of both spins, per eV and atom: 0.473 at the Fermi level. Below it they average 0.505 over 0.3 eV and 0.382 over 1.5 eV, and above it 0.474 and 0.473.", "Within 1.5 eV of the Fermi level, and averaged over about 0.1 eV, that density is highest (0.56) at +0.55 eV. It is lowest (0.27) at −1.00 eV."]}], "notes_on_the_results": {"notes": ["Within 1.5 eV of the Fermi level the density of states, per eV and atom and averaged over about 0.1 eV, is highest (0.55) at +0.60 eV. Within 1.5 eV of the Fermi level it is lowest (0.27) at −1.00 eV.", "The rest of the states lies in shells that aren't named, such as most elements' outer s, or in no orbital, as between the atoms. At the Fermi level it is so large that the named shells are a poor description. Most metals' empty p shells aren't projected on, so their neighbours' counts and shares take in part of that weight."]}, "run_times": {"this_property": ["Our DFT code, r²SCAN single point with density of states, 2 runs (12 atoms, 252 k-points, 1,664-point k-mesh for the density of states): 31 to 40 s each on 16 vCPUs.", "Of these, the runs added for the analysis of the shells (methods run: r²SCAN) used 11 vCPU-minutes.", "Of these, the runs added for the analysis of the Fermi level (methods run: r²SCAN) used 8.3 vCPU-minutes.", "A calculation may also rest on runs that weren't added for it."]}}